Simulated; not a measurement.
{"material": "amorphous SiO₂/largely crystalline HfO₂ with an oxide layer of 50% Dy and 50% Zr, at 10.9×10¹⁴ cations/cm²", "family": "thinner and thicker dipole layers between amorphous silica and largely crystalline hafnia", "design": {"dopant": "Dy", "codopant": "Zr", "share": 50, "cations": 12}, "added_cations_1e14_per_cm2": {"Dy": 5.44, "Zr": 5.44}, "method": "Learned potentials made this structure. NEP89 quenched the two films, and PET-MAD relaxed them, and then, with every mass set to 25 u, melted the middle of the stack at 5000 K, held it at 3200 K for 4.5 ps, cooled it to 1400 K in 9 ps and then to 100 K, and relaxed it. r²SCAN in our DFT code at 500 eV (PAW, Γ point, dipole correction) then relaxed it for up to 12 steps, towards 0.12 eV/Å. Atoms tagged 0 stayed where the potentials put them, and those tagged 2 moved as one body. The undoped stacks' and crystalline oxides' values were calculated beforehand in our DFT code, with the same PAW files. A threshold shift is the vacuum step of a blank, which is the same stack with a layer of HfO₂, less this stack's. The learned potential is poor for open 4f shells, so it melted Y in place of Dy, and only the DFT relaxation tells the two apart. There Dy is trivalent, with its 4f electrons held in the core, so their levels are left out of the gap. The blank's layer has as many cations as this one. What HSE06 adds to the blank is taken from a blank with eight. No cell was tested for whether bonds still join the silica to the hafnia.", "check_against_measurements": "At this dose the method failed its check. With La, Al and Y, mean shifts from the blank were 0.37 V off, where predicting no shift gives 0.29, though the three came out in the measured order. From the stack with no layer, which wasn't the check's zero, they were 0.20 V off. The measured values were interpolated or scaled from other doses, and the other elements and quantities are unchecked at this one. Measured with Dy alone, in other stacks: about −0.25 V from a 1 nm cap, of which an unknown share reached the interface (Van Elshocht et al., Journal of Vacuum Science and Technology B 27, 209, 2009). No measured shift was compared for Zr.", "limits": "There is no silicon channel, gate metal or fixed charge, and the layer was put at the interface by hand. The potentials have no explicit long-range electrostatics. PET-MAD's energies favour large dipoles more than r²SCAN's do, so it probably exaggerates differences between layers. The slab's free faces can set its gap. The melt's height is fixed by an assumed volume for each oxide, which the added thickness mostly repeats.", "note": "This is one small glass. Its step scatters from glass to glass by 0.6 to 1.2 V, depending on the layer, so only the mean of many is a prediction. A state's shares are as our DFT code divides it among the atoms, and another division would give other shares.", "caution": "Some of these results are doubtful; see the notes after them.", "zero_of_the_shifts": "The blank only adds HfO₂ to HfO₂, which should shift nothing, yet its vacuum step lies 0.41 ± 0.05 V from that of the stack with no layer, for an unknown cause. So the zero of these shifts is unsure by about that much, and those from the blank were mostly more negative than the measured ones. This layer's mean shift is negative from the blank and positive from the stack with no layer, so the calculation doesn't show which way it moves a threshold.", "threshold_shift_of_all_cells_V": {"mean": -0.297, "standard_error": 0.068, "cells": 128, "mean_from_the_stack_with_no_layer": 0.113}, "r2SCAN": {"vacuum_step_hafnia_less_silica_eV": -1.727, "slab_gap_eV": 4.007, "highest_filled_state_shares": {"O": 0.95, "Si": 0.0, "Hf": 0.02, "Zr": 0.02, "Dy": 0.01}, "lowest_empty_state_shares": {"O": 0.4, "Si": 0.0, "Hf": 0.6, "Zr": 0.0, "Dy": 0.0}, "threshold_shift_V": -0.402, "largest_force_left_eV_per_angstrom": 0.086, "dopants": {"Dy": {"effective_coordination_number": 5.5, "oxygen_bond_angstrom": 2.268, "share_of_its_oxygens_on_Si": 0.3, "share_of_its_oxygens_on_Hf": 0.53}, "Zr": {"effective_coordination_number": 4.83, "oxygen_bond_angstrom": 2.071, "share_of_its_oxygens_on_Si": 0.42, "share_of_its_oxygens_on_Hf": 0.29}}, "Si_O_Si_bridges": 41, "oxygens_on_one_Si": 14, "O_O_bonds": 0}, "structure_from_the_learned_potentials": {"cell_angstrom": [10.5, 10.5, 31.0], "elements": "O Si O O O O O O O O O O O Si Si Si O O Si Si O O O O Si Si O Si Si O Si O Si O O O O Si O Si Si O O O Si O O O O O Si O O O O O O O Si O Si O Si O O Si Si Si Si O O O O Hf O O O Hf O O O Hf O O Hf O O Hf Hf O O Hf O O O O Hf O O O O Hf Hf O Hf O Hf Hf O Hf O O O Hf O O Hf O O Hf O O O Hf Hf O Hf O O O O Hf Hf O O Hf O O O O O Hf O O O O O O O O O O Zr Zr Zr Dy O O Dy Dy O O Zr O O O Zr Zr O O Dy O Dy O O Dy O", "tags": "100110001110111100110010000011100110110001111101011010011110000111001100121121222111221122211111122121222221211212221121221121112212211221112221111111111111111111111111111111111", "positions_angstrom": [[5.854, 5.516, 10.801], [8.002, 7.991, 6.336], [7.133, 3.147, 7.707], [7.88, 6.59, 9.753], [2.644, 8.11, 9.791], [8.863, 3.274, 5.799], [6.727, 7.056, 5.949], [1.797, 2.548, 8.786], [0.945, 9.159, 18.148], [4.921, 5.305, 13.389], [3.469, 6.242, 11.336], [3.029, 1.208, 6.872], [9.419, 10.244, 12.341], [5.538, 9.171, 12.153], [0.679, 4.632, 11.561], [4.911, 6.112, 11.977], [7.755, 9.486, 5.674], [6.931, 1.698, 5.45], [5.972, 4.06, 13.615], [1.677, 2.848, 13.539], [6.109, 5.636, 8.082], [7.339, 0.576, 7.81], [0.078, 3.633, 10.432], [2.779, 5.827, 8.687], [5.842, 5.8, 6.495], [6.678, 1.872, 8.577], [9.803, 2.257, 8.255], [6.895, 0.259, 6.252], [4.128, 8.766, 9.669], [5.522, 7.54, 12.522], [1.347, 9.582, 16.665], [10.271, 7.116, 8.467], [10.006, 3.238, 6.936], [1.954, 0.584, 16.342], [6.654, 0.984, 12.649], [5.298, 10.439, 6.254], [8.457, 2.784, 12.245], [7.049, 2.25, 11.735], [10.113, 4.796, 7.382], [2.876, 5.554, 7.088], [8.895, 7.682, 9.125], [7.029, 1.98, 10.134], [7.423, 4.809, 13.774], [4.411, 9.542, 11.061], [8.531, 9.02, 11.71], [1.96, 3.852, 12.287], [8.03, 8.326, 7.92], [1.076, 6.008, 10.768], [1.516, 6.285, 6.503], [3.931, 2.51, 17.749], [0.361, 0.503, 12.142], [4.183, 9.732, 8.419], [6.978, 9.346, 11.43], [0.881, 2.665, 6.287], [4.234, 6.1, 6.364], [9.272, 8.717, 10.29], [8.898, 1.943, 19.806], [0.967, 3.5, 14.85], [2.452, 6.53, 10.106], [3.01, 3.944, 6.894], [10.464, 6.344, 7.043], [6.355, 4.455, 5.68], [4.367, 0.51, 7.457], [10.154, 4.985, 12.742], [0.449, 1.016, 10.559], [6.297, 6.366, 9.499], [2.219, 2.569, 7.206], [7.271, 3.165, 6.094], [0.368, 2.314, 9.548], [5.323, 7.673, 9.484], [9.401, 7.14, 6.037], [5.075, 1.674, 8.36], [1.648, 6.598, 14.329], [9.168, 10.094, 25.122], [4.292, 9.84, 18.801], [0.058, 9.288, 15.676], [5.667, 8.631, 23.729], [9.188, 5.901, 21.454], [2.168, 0.854, 23.542], [2.168, 3.379, 23.731], [7.418, 0.888, 25.498], [0.47, 8.261, 19.867], [2.246, 4.422, 19.722], [1.853, 9.468, 20.739], [7.417, 7.512, 24.019], [3.916, 6.138, 25.49], [4.104, 4.755, 21.366], [3.86, 3.256, 19.897], [2.168, 10.096, 25.124], [3.919, 8.946, 25.55], [9.166, 0.848, 23.539], [5.671, 0.79, 21.51], [9.549, 9.567, 20.409], [9.417, 6.841, 19.728], [3.926, 2.108, 21.846], [7.468, 7.222, 21.87], [7.264, 3.266, 19.678], [3.918, 0.888, 25.494], [2.168, 8.629, 23.731], [2.573, 8.635, 16.04], [5.668, 6.105, 23.537], [2.182, 5.756, 21.308], [3.918, 2.263, 24.023], [9.168, 3.374, 23.734], [5.668, 4.848, 25.119], [7.415, 3.698, 25.549], [3.916, 7.514, 24.02], [5.347, 0.718, 17.875], [7.417, 8.946, 25.545], [3.748, 8.538, 20.218], [2.283, 7.118, 19.81], [0.419, 3.695, 25.549], [2.312, 1.83, 19.83], [5.669, 10.097, 25.122], [9.169, 8.625, 23.731], [0.415, 6.136, 25.499], [8.962, 0.72, 21.372], [3.885, 7.232, 21.914], [9.171, 6.098, 23.538], [2.302, 0.731, 21.454], [2.162, 6.102, 23.54], [3.918, 3.698, 25.548], [7.402, 4.8, 21.024], [8.634, 9.541, 16.638], [0.417, 7.509, 24.024], [5.62, 1.823, 19.772], [5.691, 6.064, 21.373], [0.62, 2.929, 17.55], [0.418, 8.945, 25.55], [7.417, 6.139, 25.49], [5.501, 4.366, 19.037], [2.167, 4.846, 25.122], [7.416, 2.261, 24.024], [0.441, 7.216, 21.841], [9.095, 4.216, 15.884], [0.418, 2.26, 24.023], [5.668, 3.38, 23.728], [7.413, 9.513, 15.06], [8.767, 4.138, 18.602], [0.391, 1.618, 21.76], [5.67, 0.854, 23.542], [9.168, 4.846, 25.122], [0.416, 0.886, 25.494], [7.35, 2.097, 21.881], [7.179, 10.091, 21.175], [4.972, 0.572, 15.899], [1.463, 10.033, 12.854], [9.489, 0.697, 17.238], [6.837, 2.589, 17.557], [3.368, 4.624, 16.351], [5.672, 3.156, 14.927], [7.024, 10.16, 17.974], [8.896, 2.547, 17.019], [9.208, 3.618, 13.93], [6.561, 0.804, 14.606], [0.444, 3.083, 19.772], [0.273, 4.659, 21.362], [8.597, 7.799, 12.754], [7.126, 6.955, 14.47], [9.239, 5.976, 17.276], [0.853, 6.282, 17.196], [2.905, 2.037, 14.199], [5.376, 4.162, 16.862], [5.088, 9.794, 13.57], [9.017, 7.047, 15.31], [5.537, 7.448, 19.923], [2.211, 2.694, 16.471], [2.348, 6.454, 16.069], [0.402, 1.902, 13.034], [4.126, 10.016, 21.57], [3.169, 10.36, 14.469], [5.867, 3.281, 12.203], [10.474, 7.857, 13.945], [6.214, 5.801, 16.261], [8.248, 1.902, 15.051], [7.543, 8.504, 19.69], [8.428, 7.979, 17.773]]}, "structure_after_r2SCAN": {"cell_angstrom": [10.5, 10.5, 31.0], "elements": "O Si O O O O O O O O O O O Si Si Si O O Si Si O O O O Si Si O Si Si O Si O Si O O O O Si O Si Si O O O Si O O O O O Si O O O O O O O Si O Si O Si O O Si Si Si Si O O O O Hf O O O Hf O O O Hf O O Hf O O Hf Hf O O Hf O O O O Hf O O O O Hf Hf O Hf O Hf Hf O Hf O O O Hf O O Hf O O Hf O O O Hf Hf O Hf O O O O Hf Hf O O Hf O O O O O Hf O O O O O O O O O O Zr Zr Zr Dy O O Dy Dy O O Zr O O O Zr Zr O O Dy O Dy O O Dy O", "tags": "100110001110111100110010000011100110110001111101011010011110000111001100121121222111221122211111122121222221211212221121221121112212211221112221111111111111111111111111111111111", "positions_angstrom": [[5.812, 5.517, 10.777], [8.002, 7.991, 6.336], [7.133, 3.147, 7.707], [7.87, 6.61, 9.771], [2.616, 8.141, 9.743], [8.863, 3.274, 5.799], [6.727, 7.056, 5.949], [1.797, 2.548, 8.786], [0.965, 9.243, 17.958], [4.862, 5.329, 13.343], [3.442, 6.326, 11.321], [3.029, 1.208, 6.872], [9.45, 10.254, 12.321], [5.555, 9.179, 12.108], [0.646, 4.687, 11.499], [4.884, 6.146, 11.943], [7.755, 9.486, 5.674], [6.931, 1.698, 5.45], [5.963, 4.135, 13.565], [1.661, 2.923, 13.459], [6.109, 5.636, 8.082], [7.339, 0.576, 7.81], [0.051, 3.677, 10.38], [2.779, 5.827, 8.687], [5.842, 5.8, 6.495], [6.678, 1.872, 8.577], [9.803, 2.257, 8.255], [6.895, 0.259, 6.252], [4.115, 8.764, 9.656], [5.551, 7.553, 12.479], [1.374, 9.68, 16.484], [10.271, 7.116, 8.467], [10.006, 3.238, 6.936], [1.983, 0.681, 16.204], [6.671, 1.018, 12.582], [5.298, 10.439, 6.254], [8.46, 2.847, 12.21], [7.056, 2.308, 11.706], [10.113, 4.796, 7.382], [2.876, 5.554, 7.088], [8.895, 7.682, 9.125], [7.046, 2.01, 10.118], [7.404, 4.903, 13.695], [4.4, 9.543, 11.044], [8.545, 9.053, 11.667], [1.936, 3.913, 12.2], [8.03, 8.326, 7.92], [1.046, 6.068, 10.726], [1.516, 6.285, 6.503], [3.963, 2.614, 17.608], [0.377, 0.54, 12.104], [4.183, 9.732, 8.419], [6.99, 9.376, 11.385], [0.881, 2.665, 6.287], [4.234, 6.1, 6.364], [9.285, 8.755, 10.251], [8.886, 1.963, 19.569], [0.95, 3.593, 14.758], [2.432, 6.568, 10.078], [3.01, 3.944, 6.894], [10.464, 6.344, 7.043], [6.355, 4.455, 5.68], [4.367, 0.51, 7.457], [10.131, 5.055, 12.684], [0.437, 1.045, 10.53], [6.289, 6.374, 9.493], [2.219, 2.569, 7.206], [7.271, 3.165, 6.094], [0.362, 2.34, 9.533], [5.312, 7.678, 9.47], [9.401, 7.14, 6.037], [5.075, 1.674, 8.36], [1.708, 6.637, 14.187], [9.151, 10.184, 24.896], [4.313, 9.926, 18.627], [0.095, 9.375, 15.49], [5.651, 8.72, 23.503], [9.174, 5.973, 21.246], [2.151, 0.943, 23.316], [2.152, 3.469, 23.504], [7.402, 0.977, 25.272], [0.459, 8.328, 19.644], [2.233, 4.498, 19.547], [1.833, 9.539, 20.524], [7.4, 7.602, 23.793], [3.899, 6.228, 25.264], [4.067, 4.84, 21.211], [3.845, 3.337, 19.743], [2.152, 10.186, 24.898], [3.902, 9.036, 25.324], [9.149, 0.938, 23.313], [5.647, 0.84, 21.299], [9.532, 9.621, 20.206], [9.418, 6.893, 19.521], [3.91, 2.183, 21.639], [7.451, 7.319, 21.634], [7.27, 3.334, 19.572], [3.901, 0.978, 25.268], [2.151, 8.718, 23.505], [2.602, 8.739, 15.856], [5.652, 6.194, 23.311], [2.164, 5.843, 21.112], [3.901, 2.353, 23.797], [9.151, 3.464, 23.508], [5.651, 4.937, 24.893], [7.398, 3.788, 25.323], [3.9, 7.604, 23.794], [5.362, 0.813, 17.722], [7.4, 9.036, 25.319], [3.732, 8.61, 20.016], [2.276, 7.189, 19.604], [0.402, 3.785, 25.323], [2.304, 1.906, 19.624], [5.652, 10.187, 24.896], [9.153, 8.715, 23.505], [0.398, 6.226, 25.273], [8.952, 0.774, 21.142], [3.874, 7.321, 21.699], [9.154, 6.187, 23.312], [2.284, 0.798, 21.233], [2.145, 6.192, 23.314], [3.902, 3.787, 25.322], [7.395, 4.874, 20.907], [8.702, 9.637, 16.485], [0.401, 7.598, 23.798], [5.597, 1.903, 19.598], [5.676, 6.122, 21.138], [0.619, 3.027, 17.407], [0.402, 9.035, 25.324], [7.4, 6.229, 25.264], [5.515, 4.478, 18.964], [2.151, 4.936, 24.896], [7.4, 2.35, 23.798], [0.423, 7.306, 21.627], [9.057, 4.273, 15.826], [0.402, 2.35, 23.797], [5.651, 3.47, 23.502], [7.463, 9.525, 14.921], [8.818, 4.218, 18.56], [0.372, 1.695, 21.536], [5.654, 0.944, 23.316], [9.151, 4.935, 24.896], [0.399, 0.975, 25.268], [7.334, 2.183, 21.64], [7.165, 10.169, 20.954], [4.987, 0.66, 15.761], [1.513, 10.09, 12.766], [9.573, 0.764, 17.113], [6.85, 2.699, 17.474], [3.387, 4.723, 16.25], [5.69, 3.246, 14.885], [7.046, 10.258, 17.773], [8.91, 2.594, 16.962], [9.192, 3.709, 13.88], [6.606, 0.82, 14.522], [0.428, 3.166, 19.619], [0.267, 4.741, 21.198], [8.61, 7.816, 12.682], [7.167, 7.06, 14.415], [9.316, 6.043, 17.178], [0.911, 6.408, 17.061], [2.908, 2.146, 14.121], [5.392, 4.262, 16.759], [5.122, 9.809, 13.521], [9.092, 7.067, 15.199], [5.514, 7.515, 19.703], [2.222, 2.793, 16.347], [2.408, 6.55, 15.924], [0.411, 1.938, 12.989], [4.099, 10.088, 21.369], [3.189, 10.454, 14.325], [5.864, 3.315, 12.176], [10.519, 7.885, 13.82], [6.217, 5.908, 16.161], [8.259, 1.943, 14.993], [7.524, 8.566, 19.486], [8.522, 8.084, 17.612]]}, "notes_on_the_results": {"known_limit": "Where our DFT code holds a lanthanide's 4f shell in the core, it uses pslibrary's PAW files with an added f projector. That projector was set by agreement with VASP, so a repeat in VASP isn't wholly independent. "}, "run_times": ["melt and quench of 2 cells with the learned potential PET-MAD, 64 runs (177 atoms): 2,281 to 5,021 s each on 4 vCPUs (AMD EPYC, Intel Xeon).", "r²SCAN relaxation in our DFT code, 128 runs (177 atoms): 111 to 1,542 s each on 16 vCPUs (AMD EPYC, Intel Xeon).", "HSE06 single point in our DFT code, 4 runs (177 atoms): 526 to 774 s each on 16 vCPUs (AMD EPYC)."]}